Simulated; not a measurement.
{"formula": "NaCdAs", "space_group": "Pnma", "property": "band gap", "method": {"name": "HSE06, without phonons or spin–orbit coupling, but for the values that name the coupling", "program": "dft"}, "notes": ["The change that spin–orbit coupling makes to the gap is from HSE06 made self-consistent with it.", "The gap with the coupling is the one to compare with measurement.", "In our tests on 16 gaps under 4 eV, HSE06 with the coupling was 0.2 eV narrower than measured on average, and it can be 1 eV narrower in an ionic crystal."], "caution": "Some of these results are doubtful; see the notes after them.", "values": {"band_gap_eV": 0.23, "gap_type": "direct", "valence_top_at": "Γ", "conduction_bottom_at": "Γ", "least_direct_gap_eV": 0.23, "band_gap_with_spin_orbit_eV": 0.13, "least_direct_gap_with_spin_orbit_eV": 0.13}, "structure": {"cell": {"a": 7.549, "b": 4.461, "c": 8.071}, "sites": [["Na", "4c", 0.018, 0.25, 0.1741], ["Cd", "4c", 0.1507, 0.25, 0.5749], ["As", "4c", 0.2782, 0.25, 0.8912]], "relaxed_in": "r²SCAN", "starting_structure": "a measured one from the Crystallography Open Database"}, "ground_state": {"method": "r²SCAN", "program": "dft", "energy_above_hull_meV_per_atom": 0, "band_gap_eV": 0.09, "magnetic_order": "none"}, "notes_on_the_results": {"notes": ["In so narrow a gap the coupling may have inverted the bands, which this calculation doesn't check.", "The remaining notes are on the crystal's structure and ground state.", "Learned potentials relaxed some other structures of this formula and put them higher, and DFT didn't calculate them, so one may still be lower."], "on_the_method": {"known_error": "In our tests on 27 semiconductors to which it gave under 1 eV, HSE06 missed the measured gap by 0.2 eV on average."}}, "run_times": {"this_property": ["HSE06 single point with band energies, 8 runs (12 atoms): from 26 s (16 k-points, bands at 4 k-points) to 58 s (54 k-points, bands at 4 k-points) on 16 vCPUs (AMD EPYC), summing to 5.1 min.", "r²SCAN+SOC single point with band energies (12 atoms, 108 k-points, with a search for the band edges over many further k-points): 20 s on 16 vCPUs (AMD EPYC).", "HSE06 single point (12 atoms, 16 k-points): 14 s on 16 vCPUs (AMD EPYC).", "HSE06+SOC single point (12 atoms, 45 k-points): 2.8 min on 16 vCPUs (AMD EPYC).", "HSE06+SOC single point with band energies, 3 runs (12 atoms, 45 k-points, bands at 7 k-points): 2.8 to 3.3 min each on 32 vCPUs (AMD EPYC), summing to 9.4 min.", "Together these used 7.3 vCPU-hours."]}}